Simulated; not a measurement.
{"title": "Further dissociation, on bare Rh(111): first CoCp(CO)₂ dissociates at its bond to CO; and in this step the fragment gives CO to the face", "sort": "further dissociation", "process": "Steps of this sort occur in chemical vapour and atomic layer deposition. These molecules and this surface are one of many combinations that were calculated for comparison, and need not be a working process.", "equation": "Co(C₅H₅)(CO)* → Co(C₅H₅)* + CO*", "notation": "A star marks what is bound to the surface. Cp is cyclopentadienyl and CO is carbonyl.", "surface": "bare Rh(111), carrying the product of CoCp(CO)₂ → Co(C₅H₅)(CO)* + CO*. Its Co atom is bonded to three Rh of the face's own", "molecules": ["CoCp(CO)₂, dicarbonyl(cyclopentadienyl)cobalt"], "series": [{"series": "on several surfaces: first CoCp(CO)₂ dissociates at its bond to CO; and in this step the fragment gives CO to the face", "what_changes": "the surface", "here": "bare Rh(111)"}, {"series": "on bare Rh(111): CoCp(CO)₂ loses one CO after another, the first as it arrives from the gas", "what_changes": "the number of ligands already lost", "here": 1}], "method": {"slab": "The slab was cut from the bulk crystal, with 4 atomic layers. The lowest 2 are held at the bulk's places. The cell has r²SCAN+rVV10's own lattice constants. For this record DFT relaxed all but the 32 held atoms of the slab's 79 (CoRh₆₄C₇H₅O₂), in a periodic cell of 10.71 by 10.71 Å at 120° (0.99 nm²) that is 25 Å high.", "dft": "Plane-wave PAW DFT in our DFT code, with a cutoff of 540 eV (around which the plane waves fade out), a 3×3 mesh of k-points centred on Γ, Gaussian smearing of 0.2 eV and a dipole correction. Structures were converged on r²SCAN+rVV10's own forces, to 0.03 eV/Å unless a doubt says otherwise, by our optimiser, in which a learned potential only chooses the next point. Each energy is then a single point with a search for lower electronic states, magnetic ones included. That search keeps the metal's magnetic order.", "search": "Paths were searched with the potential PET-MAD (PET-MAD-S 1.6, learned from r²SCAN without spin), with D3(BJ) added. From 3 choices of reacting atoms it relaxed 241 poses with the bonds half made, tried to climb from 27 of them to saddles, and drove the bonds from 20 other starts, and found 41 paths, repeats included. The choices were of these sorts: towards a Rh atom bonded to one C, one Co and nine Rh; towards a Rh atom bonded to one C, one O and nine Rh. A second learned potential made 129 further searches for saddles. The path that is given began as the second potential's proposal. 8 of the lowest paths were then tried in DFT. The record gives one that runs downhill from the gas if there is one, and otherwise the lowest, preferring those without side reactions. Each saddle has a negative curvature in DFT, and was followed down on both sides. A lower path, or another reaction altogether, may exist.", "zero_point_terms": "They are harmonic, from the vibrations of 6 atoms at and around the reacting bonds, with all the others held. Each is for r²SCAN+rVV10's own states, and needn't suit a method whose value is between others.", "warnings": "The optimiser's points go through the program's interface for dynamics, which can warn of a trajectory's energy whenever the search jumps to an unrelated structure. A real change of electronic state at a given structure shows against its single point, and is then listed as a doubt."}, "known_errors": ["This sort of step hasn't been checked against measurements. Where 17 of our saddles' energies from the gas were set against experiments, mostly for small molecules on silicon and metals, r²SCAN+rVV10 was off by 0.38 eV on average (70% of their mean size), and too low in 16. On the same structures the error was 0.30 eV (55%) in rev-vdW-DF2, 0.28 eV (51%) in RPBE.", "In 97 random steps of this kind, searched with one potential, a second search with twice the tries found a path more than 0.1 eV lower, or one with no barrier, in 16, where barriers averaged 0.9 eV. Three slower ones hadn't ended, and neither search can find a mechanism that wasn't among its routes.", "On our structures, mostly of non-metals, VASP's single points repeated 133 of r²SCAN+rVV10's barriers to 0.008 eV on average (1% of their mean size), and 159 reaction energies to 0.012 eV (1%). A finer k-mesh moved such values by under 0.01 eV on average (under 1%), and by 0.17 eV at most.", "Energies are electronic ones, extrapolated to no smearing, with no zero-point, thermal or entropy terms and no spin–orbit coupling. They hold for this slab and coverage, and the slab's size wasn't varied for this case."], "doubts": ["Some of these results are doubtful; see the notes after them."], "reacting_bonds": {"site_and_mechanism": "towards a Rh atom bonded to one C, one Co and nine Rh", "bonds_to_break": ["Co65–C78"]}, "outcome": "One saddle was found on the path.", "values": [{"quantity": "barrier", "definition": "The energy of the saddle less that of the surface before the step. The path itself starts 0.17 eV above the latter, and no barrier between those two was calculated.", "eV": {"r²SCAN+rVV10": 0.26, "rev-vdW-DF2": 0.26, "RPBE": 0.03}, "agreement": "The slab's 2 methods with dispersion span 0.00 eV, or 0% of r²SCAN+rVV10's value.", "zero_point_term_to_add_eV": {"r²SCAN+rVV10": -0.02}}, {"quantity": "reverse barrier", "definition": "The energy of the saddle less that of the path's end.", "eV": {"r²SCAN+rVV10": 0.29, "rev-vdW-DF2": 0.37, "RPBE": 0.31}, "agreement": "The slab's 2 methods with dispersion span 0.08 eV, or 28% of r²SCAN+rVV10's value.", "zero_point_term_to_add_eV": {"r²SCAN+rVV10": 0.01}}, {"quantity": "reaction energy", "definition": "The energy of the path's end less that of the surface before the step. It's negative where the step releases energy. The product is the minimum in which this path ends, and may not be the lowest.", "eV": {"r²SCAN+rVV10": -0.03, "rev-vdW-DF2": -0.11, "RPBE": -0.28}, "agreement": "The slab's 2 methods with dispersion agree on the sign, and span 0.08 eV.", "zero_point_term_to_add_eV": {"r²SCAN+rVV10": -0.03}}, {"quantity": "reaction energy to the lowest product found", "definition": "The same equation's energy, to the lowest product of a separate search over sites and conformers, which a learned potential proposed and DFT relaxed. No path to that product was calculated. This case's series take this value. Its route or site, before it relaxed: towards a Rh atom bonded to one C, one Co and nine Rh. In it Co65 is bonded to C68, C69, C70, C67, C66, Rh51, Rh52 and Rh63; C78 is bonded to O79, Rh55, Rh54 and Rh50.", "eV": {"r²SCAN+rVV10": -0.22, "rev-vdW-DF2": -0.24, "RPBE": -0.43}}], "rate_constants": {"about": "log₁₀ of rates in s⁻¹ over one saddle at one site, by harmonic transition-state theory. Each takes its method's energies, and r²SCAN+rVV10's quantum vibrations of the atoms that the zero-point terms cover, with those under 50 cm⁻¹ raised to that. The spread is that of the methods with dispersion. It isn't the whole error, since tunnelling, other paths, anharmonic motion and the other atoms' entropy are left out. None is given where a barrier is too low for the theory, or from a molecule that the method binds by under 3kT. They haven't been checked against measurements, and aren't rates of growth or etching.", "tables": [{"of": "From the surface before the step over the saddle.", "rates": [{"celsius": 100, "log10_per_second": {"r²SCAN+rVV10": 10.2, "rev-vdW-DF2": 10.1, "RPBE": null}, "spread_in_decades": 0.1}, {"celsius": 200, "log10_per_second": {"r²SCAN+rVV10": 11.0, "rev-vdW-DF2": 10.9, "RPBE": null}, "spread_in_decades": 0.1}, {"celsius": 300, "log10_per_second": {"r²SCAN+rVV10": 11.5, "rev-vdW-DF2": 11.4, "RPBE": null}, "spread_in_decades": 0.1}, {"celsius": 400, "log10_per_second": {"r²SCAN+rVV10": 11.8, "rev-vdW-DF2": 11.8, "RPBE": null}, "spread_in_decades": 0.0}]}, {"of": "Backwards from the path's end over the saddle.", "rates": [{"celsius": 100, "log10_per_second": {"r²SCAN+rVV10": 8.9, "rev-vdW-DF2": 7.8, "RPBE": 8.5}, "spread_in_decades": 1.1}, {"celsius": 200, "log10_per_second": {"r²SCAN+rVV10": 9.7, "rev-vdW-DF2": 8.9, "RPBE": 9.5}, "spread_in_decades": 0.8}, {"celsius": 300, "log10_per_second": {"r²SCAN+rVV10": 10.3, "rev-vdW-DF2": 9.6, "RPBE": 10.1}, "spread_in_decades": 0.7}, {"celsius": 400, "log10_per_second": {"r²SCAN+rVV10": 10.7, "rev-vdW-DF2": 10.1, "RPBE": 10.5}, "spread_in_decades": 0.6}]}]}, "notes": ["In rev-vdW-DF2 the atoms' moments differ much from r²SCAN+rVV10's in the surface before the step, the saddle and the path's end.", "In RPBE the atoms' moments differ much from r²SCAN+rVV10's in the surface before the step, the saddle and the path's end."], "states": {"about": "All of these are r²SCAN+rVV10's, unless a key names another method. An atom's number is its place in the cell, and a bonded neighbour is any atom within about 1.3 times the sum of the covalent radii, which at a saddle can be a mere contact. Energies count from the surface before the step, with any arriving gas far away. An imaginary wavenumber is from DFT's curvature along a direction that the optimiser's model gave, so its size is a lower limit. Stiff vibrations are the harmonic ones above 1300 cm⁻¹, of the atoms around the reacting bonds alone. Atoms' moments are Hirshfeld's. A d band's centre is taken from 10 eV below the Fermi level to 5 eV above. The dipole is the whole cell's, and is positive where its positive end is on top.", "in_order": [{"state": "the surface before the step", "is": "a minimum", "energy_eV": 0.0, "lengths_Å": {"Co65–C78": 1.82}, "stiff_vibrations_per_cm": [1490], "bonded_neighbours_Å": {"Co65": "C78 1.82, C66 2.05, C70 2.05, C69 2.06, C67 2.07, C68 2.09, Rh51 2.40, Rh50 2.59, Rh55 2.60", "C78": "O79 1.23, Co65 1.82, Rh55 2.09, Rh50 2.11, Rh54 2.34"}, "bader_charges_e": {"Co65": 0.62, "C78": 0.54}, "moments_muB": {"cell": 1.38, "Co65": 0.07, "C78": 0.0}, "work_function_eV": 4.66, "d_band_centres_from_the_fermi_level_eV": {"Co65": -1.5}, "cell's_moment_by_method_muB": {"r²SCAN+rVV10": 1.4, "rev-vdW-DF2": 0.0, "RPBE": 0.0}, "dipole_e_Å": 0.31}, {"state": "the path's start", "is": "a minimum", "energy_eV": 0.17, "lengths_Å": {"Co65–C78": 1.95}, "other_bonds_since_the_reactants": "Rh62–Co65 formed, and Rh54–C78, Rh54–O79, Rh55–Co65 and Rh55–C78 parted"}, {"state": "the saddle", "is": "a saddle", "energy_eV": 0.26, "lengths_Å": {"Co65–C78": 2.48}, "imaginary_wavenumber_per_cm": 88, "stiff_vibrations_per_cm": [1965], "bonded_neighbours_Å": {"Co65": "C68 2.07, C67 2.09, C69 2.09, C66 2.10, C70 2.10, Rh51 2.42, Rh62 2.43, Rh50 2.58", "C78": "O79 1.16, Rh50 1.83"}, "bader_charges_e": {"Co65": 0.61, "C78": 0.94}, "moments_muB": {"cell": 2.27, "Co65": 0.97, "C78": -0.01}, "work_function_eV": 4.78, "dipole_e_Å": 0.25, "other_bonds_since_the_reactants": "Rh62–Co65 formed, and Rh54–C78, Rh54–O79, Rh55–Co65 and Rh55–C78 parted"}, {"state": "the path's end", "is": "a minimum", "energy_eV": -0.03, "lengths_Å": {"Co65–C78": 3.64}, "stiff_vibrations_per_cm": [1757], "bonded_neighbours_Å": {"Co65": "C66 2.04, C70 2.04, C68 2.04, C69 2.05, C67 2.05, Rh51 2.34, Rh62 2.34, Rh50 2.65", "C78": "O79 1.19, Rh50 2.05, Rh49 2.10, Rh54 2.10"}, "bader_charges_e": {"Co65": 0.54, "C78": 0.77}, "moments_muB": {"cell": 1.27, "Co65": -0.03, "C78": 0.0}, "work_function_eV": 4.95, "dipole_e_Å": 0.16, "other_bonds_since_the_reactants": "Rh49–C78 and Rh62–Co65 formed, and Rh54–O79, Rh55–Co65 and Rh55–C78 parted"}]}, "structures": {"about": "Positions in Å of the reacting groups and the atoms that hold them, with the vacuum along +z. The slab is periodic in its plane, so two bonded atoms may be printed a cell apart. The minima and saddles are r²SCAN+rVV10's.", "the path's start": "Rh49 5.37 -3.12 12.50; Rh50 4.03 -0.78 12.66; Rh54 6.73 -0.78 12.50; Co65 2.54 0.08 14.51; C78 4.23 -0.89 14.56; O79 4.93 -1.30 15.41", "the saddle": "Rh49 5.37 -3.12 12.50; Rh50 4.02 -0.78 12.74; Rh54 6.73 -0.77 12.50; Co65 2.35 0.19 14.45; C78 4.49 -1.05 14.49; O79 4.96 -1.32 15.51", "the path's end": "Rh49 5.35 -3.10 12.57; Rh50 3.98 -0.75 12.66; Rh54 6.70 -0.76 12.57; Co65 2.20 0.27 14.34; C78 5.34 -1.54 13.97; O79 5.46 -1.61 15.15"}, "notes_on_the_results": {"doubts": ["In r²SCAN+rVV10 this slab is slightly lower with weak magnetic moments, which are probably an artefact of the functional."]}, "run_times": ["search for the lowest product with the learned potential PET-MAD and D3(BJ), 2 runs (79 atoms): 335 to 531 s each on 16 vCPUs (AMD EPYC, Intel Xeon).", "first guesses at the step's saddles with the learned potential PET-MAD and D3(BJ), 2 runs (79 atoms): 328 to 360 s each on 16 vCPUs (AMD EPYC, Intel Xeon).", "relaxations with a learned potential, and not DFT, 2 runs (79 atoms): 21 to 65 s each on one shared H100.", "checks of the proposed structures with the learned potential PET-MAD and D3(BJ), 3 runs (79 atoms): 25 to 227 s each on 8 vCPUs (AMD EPYC).", "r²SCAN+rVV10 relaxation in our DFT code, with the learned potential PET-MAD choosing the steps, 6 runs (64 to 79 atoms): 115 to 1,674 s each on 16 vCPUs (AMD EPYC, Intel Xeon).", "r²SCAN+rVV10 single point in our DFT code, with a search for lower electronic states, 6 runs (64 to 79 atoms): 379 to 1,729 s each on 16 vCPUs (AMD EPYC, AMD EPYC 9755, Intel Xeon).", "r²SCAN+rVV10 relaxation of a molecule in our DFT code, with the learned potential PET-MAD choosing the steps, 2 runs (15 atoms): 43 to 126 s each on 8 vCPUs (AMD EPYC).", "r²SCAN+rVV10 single point of a molecule in our DFT code, with a search for lower electronic states (15 atoms): 55 s on 8 vCPUs (AMD EPYC).", "search for the step's paths with the learned potential PET-MAD and D3(BJ) (79 atoms): 2,710 s on 16 vCPUs (AMD EPYC).", "searches for saddles and their ends with a learned potential, and not DFT, 3 runs (79 atoms): 19 to 466 s each on one shared H100.", "turning groups about their bonds, with no energies: 2 s on 4 vCPUs (Intel Xeon).", "r²SCAN+rVV10 relaxation in our DFT code, with the learned potential PET-MAD choosing the steps, 5 runs (79 atoms): 442 to 842 s each on 32 vCPUs (AMD EPYC, Intel Xeon).", "r²SCAN+rVV10 single point in our DFT code, with a search for lower electronic states, 8 runs (79 atoms): 546 to 1,256 s each on 32 vCPUs (AMD EPYC 9755, Intel Xeon).", "r²SCAN+rVV10 search for saddles and their ends in our DFT code, with the learned potential PET-MAD choosing the steps (79 atoms): 9,394 s on 32 vCPUs (Intel Xeon).", "rev-vdW-DF2 single point in our DFT code, with a search for lower electronic states, 2 runs (79 atoms): 167 to 215 s each on 32 vCPUs (AMD EPYC, Intel Xeon).", "RPBE single point in our DFT code, with a search for lower electronic states, 2 runs (79 atoms): 134 to 393 s each on 32 vCPUs (AMD EPYC, Intel Xeon).", "rev-vdW-DF2 single points on 2 structures in our DFT code, with a search for lower electronic states (79 atoms): 1,232 s on 32 vCPUs (Intel Xeon).", "RPBE single points on 2 structures in our DFT code, with a search for lower electronic states (79 atoms): 528 s on 32 vCPUs (Intel Xeon).", "r²SCAN+rVV10 force constants by finite differences in our DFT code, 3 runs (79 atoms): 2,216 to 3,902 s each on 32 vCPUs (AMD EPYC, Intel Xeon)."]}